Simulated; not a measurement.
{"formula": "Ca2AlO3F", "space_group": "P4/nmm", "property": "relaxed structure and formation energy", "method": {"name": "r²SCAN", "program": "dft", "known_error": "On oxides and halides in our tests, it missed measured formation enthalpies by 0.07 eV per atom and volumes by 1% on average. Its competing phases and elements may have used one too. Put on one zero, their energies agreed within 0.13 meV per atom in nine of ten, but about one magnetic run in fifty ended in another state."}, "notes": ["A learned potential took the relaxation's first steps, and DFT finished it. No distortion of lower symmetry was looked for, except any that an order of spins or orbitals brings, so the crystal may be unstable against one.", "The hull is built from a list of measured and predicted phases of these elements, in the same method. Most of those were relaxed by a learned potential and then loosely by DFT, which in a few left the potential's cell as it was.", "A label such as Ca1 counts that element's sites, in the structure's order.", "The formation energy is relative to fcc Ca, fcc Al, O₂ molecules and F₂ molecules.", "Our list of phases has no other structure of this formula, so none was compared.", "The gap in r²SCAN is typically 20 to 30% too narrow, by our tests."], "structure": {"origin_choice": 2, "cell": {"a": 3.636, "c": 12.302}, "sites": [["Ca", "2c", 0.25, 0.25, 0.1013], ["Ca", "2c", 0.25, 0.25, 0.3763], ["Al", "2c", 0.25, 0.25, 0.7698], ["O", "2c", 0.25, 0.25, 0.9168], ["O", "4f", 0.75, 0.25, 0.2563], ["F", "2c", 0.25, 0.25, 0.5645]], "relaxed_in": "r²SCAN", "before_relaxation": {"source": "a calculated one from the Open Quantum Materials Database", "space_group": "P4/nmm", "origin_choice": 2, "cell": {"a": 3.629, "c": 12.199}, "sites": [["Ca", "2c", 0.25, 0.25, 0.1012], ["Ca", "2c", 0.25, 0.25, 0.3766], ["Al", "2c", 0.25, 0.25, 0.7687], ["O", "2c", 0.25, 0.25, 0.9172], ["O", "4f", 0.75, 0.25, 0.2571], ["F", "2c", 0.25, 0.25, 0.5651]]}}, "values": {"formation_energy_eV_per_atom": -3.475, "energy_above_hull_meV_per_atom": 23, "cohesive_energy_eV_per_atom": 5.93, "band_gap_eV": 4.45, "gap_is_direct": false, "least_direct_gap_eV": 5.4, "density_g_per_cm3": 3.56, "volume_Å3_per_atom": 11.62, "magnetic_order": "none", "dimensions_of_bonding": 3, "is_polar": false, "nearest_neighbours_Å": {"Al–O": 1.81, "Ca–O": 2.27, "Ca–F": 2.32}, "neighbours": {"Ca1": "9 O (1 at 2.27, 4 at 2.58 and 4 at 2.63 Å)", "Ca2": "5 F (1 at 2.32 and 4 at 2.67 Å) and 4 O at 2.34 Å", "Al": "5 O (1 at 1.81 and 4 at 1.85 Å) and 1 F at 2.53 Å [AlO₅ square pyramid]", "O1": "1 Al at 1.81 Å and 5 Ca (1 at 2.27 and 4 at 2.58 Å)", "O2": "2 Al at 1.85 Å (160° apart) and 4 Ca (2 at 2.34 and 2 at 2.63 Å)", "F": "5 Ca (1 at 2.32 and 4 at 2.67 Å) and 1 Al at 2.53 Å"}, "shortest_distances_of_other_pairs_Å": {"Ca–Al": 3.02, "Ca–Ca": 3.38, "Al–Al": 3.64}, "lowest_mixture_of_other_formulas": [{"formula": "Ca6Al7O16F", "space_group": "I-42d", "share_of_atoms": 0.612, "formation_energy_eV_per_atom": -3.367, "structure_is_from": "the Materials Project"}, {"formula": "CaO", "space_group": "Fm-3m", "share_of_atoms": 0.204, "formation_energy_eV_per_atom": -3.219, "structure_is_from": "the Materials Project"}, {"formula": "CaF2", "space_group": "Fm-3m", "share_of_atoms": 0.184, "formation_energy_eV_per_atom": -4.245, "structure_is_from": "the Materials Project"}], "energy_above_that_mixture_meV_per_atom": 23}, "notes_on_the_results": {"notes": ["Through its 9 O, Ca1 shares faces with 5 Ca and 4 Al, edges with 4 Ca, and corners with 8 Ca and 1 Al. Through its 4 O and 5 F, Ca2 shares faces with 5 Ca and 4 Al, edges with 4 Ca, and corners with 8 Ca and 1 Al. Through its 5 O and 1 F, Al shares faces with 8 Ca, and corners with 2 Ca and 4 Al (Al–O–Al 160°).", "No moments survive from a start with parallel spins.", "The band gap is indirect, from A to Γ. The least direct gap lies at Γ."]}, "run_times": {"relaxation_and_ground_state": ["r²SCAN single point, 2 runs (14 atoms): 10 s (64 k-points, spin-polarised) and 15 s (256 k-points) on 4 vCPUs.", "r²SCAN relaxation (14 atoms, 64 k-points, 7 steps): 11 s on 4 vCPUs (AMD EPYC).", "r²SCAN single point with band energies, 2 runs (14 atoms, 64 k-points): 7 s (bands at 11 k-points) and 12 s (bands at 57 k-points) on 4 vCPUs.", "Together these used 3.7 vCPU-minutes."]}}